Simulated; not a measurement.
{"formula": "CPONCl2", "space_group": "P2_1/c", "property": "effective masses", "method": {"name": "r²SCAN+rVV10 without spin–orbit coupling or phonons, as the bare bands' conductivity masses, averaged over each edge's carriers at 300 K", "program": "The DFT code and BoltzTraP2 26.3.1", "known_error": "We have no test on crystals of molecules or on bands as narrow as its electrons', whose masses depend strongly on the functional, and whose real carriers often hop as small polarons."}, "notes": ["A carrier's mass is the harmonic mean over directions.", "The distance to the next band is the least at one k-point, among the states within 0.1 eV of the edge.", "Coordinates of k are in the reciprocal axes of the conventional cell.", "The remaining notes are on the crystal's structure and ground state.", "In a crystal of molecules, the gap in r²SCAN+rVV10 was typically 35 to 45% narrower than by G₀W₀ in our tests."], "values": {"electron_mass_mₑ": 3.8, "electron_masses_by_direction_mₑ": {"at 5° from the normal to the ab plane": 2.3, "along b": 4.6, "at 5° from a": 8.1}, "electron_density_of_states_mass_mₑ": 4.5, "effective_density_of_conduction_states_at_300_K_per_cm3": 2.4e+20, "conduction_bottom_at": "near k = (0.25, 0.01, 0.09)", "distance_to_the_next_conduction_band_eV": 0.09, "hole_mass_mₑ": 2.5, "hole_masses_by_direction_mₑ": {"at 10° from c": 1.7, "along b": 2.1, "at 10° from the normal to the bc plane": 8.5}, "hole_density_of_states_mass_mₑ": 2.8, "effective_density_of_valence_states_at_300_K_per_cm3": 1.2e+20, "valence_top_at": "Γ", "distance_to_the_next_valence_band_eV": 0.04}, "structure": {"cell": {"a": 10.678, "b": 6.124, "c": 7.569, "beta": 103.55}, "sites": [["C", "4e", 0.0854, 0.1333, 0.377], ["P", "4e", 0.2871, 0.0892, 0.9406], ["O", "4e", 0.004, 0.5362, 0.2023], ["N", "4e", 0.1767, 0.2259, 0.4715], ["Cl", "4e", 0.2496, 0.6529, 0.6144], ["Cl", "4e", 0.4471, 0.234, 0.106]], "relaxed_in": "r²SCAN+rVV10", "starting_structure": "a calculated one from the Materials Cloud three-dimensional crystals database, as copied in the data set Massive Atomic Diversity"}, "ground_state": {"method": "r²SCAN+rVV10", "program": "dft", "energy_above_hull_meV_per_atom": 266, "magnetic_order": "none"}, "run_times": {"this_property": ["r²SCAN+rVV10 single point with band energies, 6 runs (24 atoms, 24 k-points): from 9 s (bands at 39 k-points) to 34 s (bands at 320 k-points) on 16 vCPUs (Intel Xeon), summing to 2.4 min.", "r²SCAN+rVV10 single point with band energies (24 atoms, 24 k-points, bands at 1 k-point): 15 s on 4 vCPUs (Intel Xeon).", "BoltzTraP2, band interpolation and Boltzmann transport (24 atoms, 8 bands, 477 irreducible k-points): 17 s on 4 vCPUs (AMD EPYC).", "Together these used 41 vCPU-minutes."]}}